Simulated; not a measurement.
{"formula": "LaVO4", "space_group": "P2_1/c", "property": "lattice thermal conductivity", "of": {"temperature_K": 300}, "method": {"name": "the phonons' Boltzmann equation with three-phonon, four-phonon and isotope scattering, and wave-like tunnelling between branches, on forces from r²SCAN", "program": "The DFT code, phono3py 4.13 and FourPhonon 1.3, with our own scripts for the force constants", "known_error": "In our test of r²SCAN near 300 K on 44 crystals that are bonded in three dimensions, it lay typically 13% above single crystals' measured values and 50% above polycrystals', and one in ten was off by a factor of 2."}, "notes": ["The conductivity is a mean over directions, for the perfect lattice as it is at 0 K, whether or not that survives to this temperature.", "The force constants were fitted to the forces in 70 randomly displaced supercells, with Born charges found by perturbation theory with r²SCAN.", "The strongest bonds set the cubic forces' share, which says little of a loosely held atom.", "The carriers' medians are weighted by the heat that each mode carries, and that of the free path needn't be the product of the other two. These medians follow whichever modes still carry the heat, so more scattering can raise them.", "Branches are counted from the lowest at each wavevector.", "The phonons' mesh has 245 wavevectors, and a listed mode's share of the heat is that of all its equivalent wavevectors together. The modes nearest Γ also stand for the longer waves that the mesh misses, so their shares, and those of the lowest frequencies, depend on the mesh.", "Tunnelling between branches is in the conductivity, and is left out of the shares of the heat and of the medians.", "The grains' walls are taken to scatter every phonon. The values by axis within one grain have the bulk crystal's tunnelling.", "Wavevectors q are in the reciprocal axes of the conventional cell.", "The remaining notes are on the crystal's structure and ground state.", "A real form can lie above another if it is made at high pressure or temperature. DFT can also misrank two forms, as r²SCAN puts rutile above anatase, and hcp Co above bcc.", "In our tests on thirteen oxides of pentavalent V, the gap in r²SCAN was from 13% narrower than the measured one to 30% wider, and more often wider."], "caution": "The crystal's structure or ground state is in some doubt; see the notes after the results.", "values": {"conductivity_W_per_m_K": 2.3, "conductivity_by_axis_W_per_m_K": {"a": 2.6, "b": 2.1, "c": 2.4}, "principal_conductivities_W_per_m_K": [2.0, 2.1, 2.6], "isotopically_pure_conductivity_W_per_m_K": 2.3, "conductivity_in_100_nm_grains_W_per_m_K": 1.9, "conductivity_by_axis_within_one_100_nm_grain_W_per_m_K": {"a": 2.3, "b": 1.8, "c": 2.0}, "frequency_below_which_heat_is_carried_in_100_nm_grains_cm-1": {"50%": 61, "90%": 350}, "percent_of_heat_by_the_lowest_three_branches_in_100_nm_grains": 59, "lattice_thermal_diffusivity_mm2_per_s": 1.0, "isochoric_heat_capacity_MJ_per_m3_K": 2.24, "heat_carriers": {"median_free_path_nm": 11, "median_speed_km_per_s": 2.2, "median_lifetime_ps": 4.3, "percent_of_heat_capacity_that_carries_half_the_heat": 1.2}, "frequency_below_which_heat_is_carried_cm-1": {"50%": 55, "90%": 315}, "percent_of_heat_by_frequency_cm-1": {"0 to 50": 41, "50 to 100": 32, "100 to 150": 8, "150 to 200": 4, "200 to 250": 3, "250 to 300": 2, "300 to 350": 2, "350 to 400": 3, "400 to 450": 2, "over 450": 4}, "percent_of_heat_by_branch": {"1": 26, "2": 23, "3": 16, "4": 2, "5": 2, "6": 2, "7 to 72": 29}, "modes_that_carry_the_most_heat": [{"branch": 3, "at": "q = (0, 1/7, 0)", "equivalent_wavevectors": 2, "frequency_cm-1": 39, "speed_km_per_s": 5.6, "lifetime_ps": 9.7, "percent_of_heat": 2.4}, {"branch": 3, "at": "q = (1/7, 0, 0)", "equivalent_wavevectors": 2, "frequency_cm-1": 49, "speed_km_per_s": 5.4, "lifetime_ps": 7.2, "percent_of_heat": 2.3}, {"branch": 2, "at": "q = (0, 1/7, 0)", "equivalent_wavevectors": 2, "frequency_cm-1": 20, "speed_km_per_s": 3.0, "lifetime_ps": 30, "percent_of_heat": 2.2}, {"branch": 3, "at": "q = (1/7, 1/7, 0)", "equivalent_wavevectors": 4, "frequency_cm-1": 55, "speed_km_per_s": 4.6, "lifetime_ps": 5.8, "percent_of_heat": 2.2}, {"branch": 1, "at": "q = (0, 1/7, 0)", "equivalent_wavevectors": 2, "frequency_cm-1": 14, "speed_km_per_s": 2.2, "lifetime_ps": 57, "percent_of_heat": 2.1}, {"branch": 1, "at": "q = (0, 0, 1/5)", "equivalent_wavevectors": 2, "frequency_cm-1": 23, "speed_km_per_s": 2.2, "lifetime_ps": 36, "percent_of_heat": 1.9}, {"branch": 1, "at": "q = (1/7, 1/7, −1/5)", "equivalent_wavevectors": 4, "frequency_cm-1": 29, "speed_km_per_s": 2.9, "lifetime_ps": 13, "percent_of_heat": 1.9}, {"branch": 1, "at": "q = (1/7, 0, −1/5)", "equivalent_wavevectors": 2, "frequency_cm-1": 26, "speed_km_per_s": 2.9, "lifetime_ps": 21, "percent_of_heat": 1.9}], "heat_capacity_weighted_anharmonic_linewidth_percent_of_frequency": 3.0, "cubic_forces_at_classical_thermal_displacements_percent_of_harmonic": 15, "four_phonon_percent_of_heat_carrying_phonons_scattering": 9, "tunnelling_percent_of_conductivity": 19}, "structure": {"cell": {"a": 6.724, "b": 7.29, "c": 8.4, "beta": 125.73}, "sites": [["La", "4e", 0.1756, 0.1564, 0.2781], ["V", "4e", 0.3138, 0.6649, 0.1988], ["O", "4e", 0.1116, 0.6562, 0.6141], ["O", "4e", 0.1814, 0.0016, 0.7541], ["O", "4e", 0.3424, 0.6054, 0.0181], ["O", "4e", 0.391, 0.2202, 0.1183]], "relaxed_in": "r²SCAN", "starting_structure": "a measured one from the Crystallography Open Database"}, "ground_state": {"method": "r²SCAN", "program": "dft", "energy_above_hull_meV_per_atom": 10, "magnetic_order": "none"}, "notes_on_the_results": {"notes": ["The direction of the lowest principal value lies 13° from the normal to a and b.", "The conductivity would be 9% higher without four-phonon scattering, and unchanged in the relaxation-time approximation.", "Our own correction for the longest sound waves, which phono3py's mesh samples poorly, gives 12% of the conductivity.", "Tunnelling isn't calculated again for the mean values without four-phonon scattering, with one isotope of each element and in grains, but is held at 0.43 W/(m K).", "By the fitted force constants, the lowest optical mode at Γ is 68 cm⁻¹, with 70% of its kinetic energy on La and 24% on O; and the lowest mode of the waves that double the cell, at q = (0, 0, 1/2), is 47 cm⁻¹, moving the atoms mostly along a, with 63% of its kinetic energy on La, 23% on O and 15% on V.", "A separate calculation of its harmonic spectrum, by frozen waves, found no imaginary mode at its own wavevectors.", "The remaining notes are on the crystal's structure and ground state.", "The crystal lies 10 meV per atom above another structure of this formula, one from the Materials Project in space group I4_1/amd."]}, "run_times": {"this_property": ["Drawing of randomly displaced supercells: 3 s on 4 vCPUs (AMD EPYC).", "r²SCAN single point, 74 runs: from 7 s (96 atoms, 2 k-points) to 43 s (120 atoms, 2×2×2 k-mesh) on 16 vCPUs (AMD EPYC), summing to 22 min.", "r²SCAN DFPT permittivity and Born charges with their ground state (24 atoms, 36 k-points, further k-points of its own for the field's response): 12 s on 16 vCPUs (AMD EPYC).", "phono3py and FourPhonon, phonon Boltzmann transport with three-phonon scattering and randomly sampled four-phonon processes, after a fit of force constants to given forces (24 atoms, 245 three-phonon q-points): 6.2 min on 16 vCPUs (Intel Xeon).", "Together these used 7.5 vCPU-hours."]}}